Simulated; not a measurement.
{"formula": "SrMnSeO6", "space_group": "P312", "property": "piezoelectric response", "method": {"name": "r²SCAN+U (U = 1.7 eV on Mn), from the Berry phases and stresses of strained cells, the Born charges and the vibrations at Γ, at 0 K, with those charges from Berry phases, and with the electronic permittivity in HSE06, in its magnetic order and averaged over that order's domains", "program": "dft", "known_error": "In our tests of r²SCAN on three crystals like wurtzite, d₃₃ was 2 to 20% from the measured one, and a soft crystal's coefficients, or those whose electrons' and atoms' parts largely cancel, can be much further off; none of those tests was on a magnet."}, "notes": ["Perturbation theory here doesn't take r²SCAN with spin, so the electronic permittivity, on which k² and g rest in part, is HSE06's. In our tests HSE06's electronic permittivity was 5% below the measured one in MnO, and 7 to 25% below PBEsol+U's in four oxides.", "The coefficients are the independent ones of one structural domain, in Voigt's notation, with x along a and y in the plane of a and b. e is for a held strain, and d for a free crystal. Both change sign in the inverted crystal.", "The remaining notes are on the crystal's structure and ground state.", "In our tests on oxides, the gap in r²SCAN with a U missed measured ones by 0.5 eV on average, and was about as often too wide as too narrow.", "r²SCAN+U can choose the wrong magnetic order, or give one to a crystal that really has none."], "structure": {"cell": {"a": 4.91, "c": 5.411}, "sites": [["Sr", "1a", 0, 0, 0], ["Mn", "1d", "1/3", "2/3", 0.5], ["Se", "1f", "2/3", "1/3", 0.5], ["O", "6l", 0.3873, 0.0145, 0.6902]], "relaxed_in": "r²SCAN+U (U = 1.7 eV on Mn)", "starting_structure": "a calculated one, made by putting other elements into a structure from the Materials Project or the Crystallography Open Database and relaxing it with the learned potential PET-OMat"}, "values": {"largest_longitudinal_e_C_per_m2": 0.18, "largest_longitudinal_d_pC_per_N": 1.3, "largest_shear_d_pC_per_N": 2.6, "size_of_hydrostatic_d_pC_per_N": 0.0, "largest_longitudinal_g_mV_m_per_N": 11.4, "largest_thickness_coupling_k2_percent": 0.1, "largest_shear_thickness_coupling_k2_percent": 0.4, "largest_clamped_film_e31f_C_per_m2": 0.25, "largest_harvesting_figure_GPa": 0.56, "e_C_per_m2": {"e14": 0.01, "e22": -0.18}, "d_pC_per_N": {"d14": -0.8, "d22": -1.3}, "elastic_constants_GPa": {"C11": 261, "C12": 106, "C13": 61.0, "C33": 147, "C44": 47.5, "C15": -21.2}}, "ground_state": {"method": "r²SCAN+U", "program": "dft", "energy_above_hull_meV_per_atom": 81, "magnetic_order": "antiferromagnetic"}, "notes_on_the_results": {"notes": ["The longitudinal e is largest in size along the lattice's [1 −1 0], at −0.18 C/m². Of that, +0.02 comes from the electrons with the atoms held, and −0.20 from the atoms' shifts, to which the vibration at 495 cm⁻¹ (81% O and 17% Mn, by kinetic energy) gives −0.38.", "A plate's most nearly longitudinal thickness vibration has a coupling k² of up to 0.1%, with the plate's normal along the lattice's [1 −1 0]. Along it, the static permittivity with the cell held is 12.4, and the stiffness against stretching is 261 GPa. A shear thickness vibration's k² is up to 0.4%, with the normal along (x, y, z) = (−0.98, 0.00, 0.17). Its motion is along (x, y, z) = (0.00, 1.00, 0.00), with an e of 0.17 C/m² in size and a stiffness at zero field of 69.6 GPa. The static permittivity along that normal is 12.2.", "In a film that its substrate holds in the plane, the transverse coefficient e₃₁,f, which is the charge on its faces for a stretch in the plane, is up to 0.25 C/m² in size, with the film's normal along the lattice's [1 −1 0]. With that normal, e₃₁,f is +0.25 C/m² for a stretch along (x, y, z) = (0.50, 0.87, 0.00), against +0.04 for one across that. Of the +0.25, −0.03 comes from the electrons with the atoms held, and +0.28 from the atoms' shifts, to which the vibration at 495 cm⁻¹ (81% O and 17% Mn, by kinetic energy) gives +0.53. The harvesting figure e₃₁,f²/ε is up to 0.56 GPa, with the normal along the lattice's [1 −1 0], where the film's relative permittivity is 12.4.", "In size, the largest longitudinal d is 1.3 pC/N, along the lattice's [1 −1 0]. The largest voltage coefficient g of a plate with electrodes on its faces, which is d over the free crystal's permittivity, both along its normal, is 11.4 mV m/N, along the lattice's [1 −1 0]. The largest shear coefficient of any cut is 2.6 pC/N in size, with the field along (x, y, z) = (−0.99, 0.00, 0.16), and the shear in a plane that contains the field. The crystal isn't polar, so an equal pressure on all sides gives no polarisation.", "For comparison, the crystal was relaxed again and calculated wholly in PBEsol, with a U of 3.9 eV on Mn. Its volume there is 0.4% smaller. Its gap on the k-mesh is then 2.50 eV. That gives a largest longitudinal e of 0.15 C/m² and d of 1.2 pC/N. That relaxation, and any run in PBEsol with phonons or Berry phases, count in this record's times, but not in its values."]}, "run_times": {"this_property": ["r²SCAN+U finite-difference Γ-point phonons with their ground state (18 atoms, 72 k-points, spin-polarised): 8.4 min on 16 vCPUs (AMD EPYC).", "r²SCAN+U single point with Berry-phase polarisation, 37 runs (18 atoms, spin-polarised): from 11 s (75 k-points) to 36 s (144 k-points) on 16 vCPUs (AMD EPYC), summing to 15 min.", "HSE06 single point (18 atoms, 18 k-points, spin-polarised): 35 s on 16 vCPUs (AMD EPYC).", "HSE06 DFPT permittivity and Born charges with their ground state (18 atoms, 18 k-points, further k-points of its own for the field's response, spin-polarised): 4.4 min on 16 vCPUs (AMD EPYC).", "PBEsol+U single point (18 atoms, 40 k-points, spin-polarised): 24 s on 4 vCPUs (AMD EPYC).", "PBEsol+U single point (18 atoms, 168 k-points, spin-polarised): 15 s on 16 vCPUs (AMD EPYC).", "PBEsol+U relaxation (18 atoms, 40 k-points, spin-polarised, 6 steps): 14 s on 16 vCPUs (AMD EPYC).", "PBEsol+U single point with band energies, 3 runs (18 atoms, 168 k-points, spin-polarised): from 16 s (bands at 10 k-points) to 29 s (bands at 95 k-points) on 16 vCPUs (AMD EPYC), summing to 70 s.", "PBEsol+U DFPT Γ-point phonons, permittivity and Born charges with their ground state (18 atoms, 72 k-points, further k-points of its own for the field's response, spin-polarised): 93 s on 16 vCPUs (AMD EPYC).", "PBEsol+U single point with Berry-phase polarisation, 5 runs (18 atoms, 75 k-points, spin-polarised): 14 to 15 s each on 4 vCPUs (AMD EPYC), summing to 74 s.", "PBEsol+U single point with Berry-phase polarisation, 4 runs (18 atoms, 75 k-points, spin-polarised): 8 to 10 s each on 16 vCPUs (AMD EPYC), summing to 36 s.", "Together these used 8.7 vCPU-hours."]}}